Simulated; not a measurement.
{"formula": "FeNi2", "space_group": "Cmcm", "property": "optical response and colour of a metal", "method": {"name": "r²SCAN", "program": "dft", "known_error": "In our tests on 21 metals, its reflectance near 633 nm missed the measured one by 4 percentage points in the median, but by 19 to 28 in copper, TiN and AuAl₂, and in an earlier test by 38 in VN."}, "notes": ["The spectrum is that of independent particles, without local fields or spin–orbit coupling. The free electrons' damping isn't calculated, but taken as 0.1 eV. The transitions between bands are smeared by 0.1 eV, and their lifetimes, which would smooth peaks and dips, are left out.", "A reflectance is a flat surface's at normal incidence, and the colour is that of its mirror reflection in daylight. They and ε are means over polarisations. The film is free-standing and has that mean ε, and the sunlight is AM1.5G. The sphere is far smaller than the wavelength, and a value for a range is a mean over photon energy.", "These are the figures of the magnetic order that is given, and can change much with that order. The plasma energy and colour can be far off if the moments are false.", "The lowest plasmon is taken as the first energy at which ε₁ rises through zero with an ε₂ under 2, or under 5 if that zero is sharp. The strongest peak of energy loss can lie far higher. Over 8 eV ε₁ often grazes zero, so the plasmon can be many eV wide, and another zero could have counted. Its energy hasn't been tested against measurement.", "The remaining notes are on the crystal's structure and ground state.", "r²SCAN puts the magnetic metals Cr, Fe and Co too low in energy beside many of their compounds, so one that has been made can seem unstable, most of all where that element is among its competing phases.", "r²SCAN can give a metal moments that are too large, or that the real one lacks, and can choose the wrong order."], "values": {"unscreened_plasma_energy_of_free_electrons_eV": 6.54, "least_unscreened_plasma_energy_over_polarisations_eV": 6.28, "polarisation_of_plasmon_and_onset": "none, as they are those of the mean ε", "lowest_plasmon_eV": 11.66, "interband_onset_eV": null, "reflectance_percent": {"450 nm": 64, "550 nm": 65, "633 nm": 62, "650 nm": 62}, "permittivity_at_633_nm": {"ε1": -4.0, "ε2": 30}, "interband_ε2": {"0.5 eV": 31, "0.75 eV": 31, "1 eV": 25, "1.25 eV": 22, "1.5 eV": 28, "2 eV": 29, "3 eV": 16, "5 eV": 4.8}, "plasmonic_quality_−ε1/ε2_at_633_nm": 0.13, "colour_CIELAB": {"L*": 84, "a*": -2, "b*": 0, "C*": 2}, "sunlight_absorbed_by_an_opaque_piece_percent": 33, "daylight_through_a_10_nm_film_percent": 15, "width_of_hyperbolic_range_eV": 0.0, "absorption_of_a_small_sphere_in_water_um2_per_um3": {"400 to 700 nm": 12, "700 to 1350 nm": 4.8}, "mean_interband_ε2_from_800_to_2500_nm": 27}, "structure": {"cell": {"a": 3.491, "b": 10.627, "c": 3.553}, "sites": [["Fe", "4c", 0, 0.0887, 0.25], ["Ni", "4c", 0, 0.4176, 0.25], ["Ni", "4c", 0, 0.7497, 0.25]], "relaxed_in": "r²SCAN", "starting_structure": "a calculated one from the Alexandria database"}, "ground_state": {"method": "r²SCAN", "program": "dft", "energy_above_hull_meV_per_atom": 21, "magnetic_order": "ferromagnetic"}, "notes_on_the_results": {"notes": ["The free electrons' plasma energy is 6.54 eV (6.5 along a, 6.3 along b and 6.8 along c). The mean ε₁ first rises through zero at 6.64 eV, but with an ε₂ of 3.7 that is too damped to count as a plasmon. With such a loss a zero counts only if its width is under a fifth of its energy, and this one's width is 2.05 eV. The lowest zero that is sharp, or has little loss, is the plasmon at 11.66 eV.", "Up to 8 eV, the mean ε₂ of the transitions between bands has local peaks of 29 at 1.9 eV and 5.6 at 7.0 eV. It is already over 1 at 0.3 eV, the lowest energy that is looked at, so no onset is given. A clear window, in which it stays under 1 just above the plasmon, is looked for only where the plasmon lies under 5 eV.", "The absorption of a small sphere of it in water has no strong, clear peak between 0.5 and 5 eV, but rises to 110 μm² per μm³ by 5 eV. The sphere's plasmon needs ε₁ near −3.5 and a small ε₂.", "From 1.32 eV to 1.87 eV, ε₁ is negative for one polarisation and positive for another, and that is the widest of several such stretches. But to count as hyperbolic it has to be larger in size than ε₂ in both, and no such range is 0.05 eV wide. Within that stretch it comes nearest at 1.56 eV, where ε is 5.4 + 29i along a, −2.7 + 33i along b and −5.6 + 28i along c.", "The remaining notes are on the crystal's structure and ground state.", "Another structure of this formula, one from Alexandria in space group I4_1/amd, lies 5 meV per atom below the crystal."]}, "run_times": {"this_property": ["r²SCAN single point with independent-particle optics (6 atoms, 1,344 k-points, 672-point k-mesh for the optics, 111 bands, k·p interpolation between the k-points, spin-polarised): 3.9 min on 4 vCPUs (AMD EPYC)."]}}